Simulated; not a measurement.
{"formula": "KPu2SnCl8", "space_group": "P2/m", "property": "plasma frequency and Fermi velocity", "method": {"name": "r²SCAN+U (U = 1 eV on Pu)", "program": "The DFT code and BoltzTraP2 26.3.1", "known_error": "In our tests on 28 metals, its plasma frequencies missed the measured ones by 13% in the median and were mostly too high, most of all in the magnets Fe and FeSn, at 1.7 and 2.6 times the measured."}, "notes": ["BoltzTraP2 interpolated the bands from 408 irreducible k-points. The sums over the Fermi surface are at 300 K, without spin–orbit coupling. The plasma frequency is Drude's, unscreened. All electrons are taken to have one mean free path λ, which isn't calculated. Correlations that make electrons heavier are left out.", "In reality an actinide's 5f bands are much changed by spin–orbit coupling and by correlation, which are left out, so these figures are only a rough guide wherever those bands reach the Fermi level.", "These figures depend on the U, and this method can leave a real Mott insulator metallic.", "These are the figures of the magnetic order that is given, and can change much with that order.", "The remaining notes are on the crystal's structure and ground state.", "The ground state's moments on plutonium are the spins alone, without the orbital moments that spin–orbit coupling brings. The real moments on plutonium, and their order, may be quite different, and in many such metals they vanish.", "r²SCAN+U can choose the wrong magnetic order, or give one to a crystal that really has none."], "caution": "Some of these results are doubtful; see the notes after them.", "values": {"plasma_frequency_eV": 0.4, "rms_fermi_velocity_1e5_m_per_s": 0.74, "resistivity_times_mean_free_path_1e-16_ohm_m2": 244, "lowest_plasma_frequency_eV": 0.06, "highest_plasma_frequency_eV": 0.68, "resistivity_times_mean_free_path_along_best_axis_1e-16_ohm_m2": 88.6, "resistivity_times_mean_free_path_along_worst_axis_1e-16_ohm_m2": null, "spin_polarisation_of_current_percent": 100}, "structure": {"cell": {"a": 6.602, "b": 8.79, "c": 6.664, "beta": 91.2}, "sites": [["K", "1a", 0, 0, 0], ["Pu", "2l", 0.5, 0.2504, 0.5], ["Sn", "1b", 0, 0.5, 0], ["Cl", "2m", 0.2738, 0, 0.633], ["Cl", "2n", 0.2672, 0.5, 0.6521], ["Cl", "4o", 0.2506, 0.2682, 0.1592]], "relaxed_in": "r²SCAN+U (U = 1 eV on Pu)", "starting_structure": "a calculated one from the Alexandria database"}, "ground_state": {"method": "r²SCAN+U", "program": "dft", "energy_above_hull_meV_per_atom": 133, "magnetic_order": "ferromagnetic", "kind_of_order_is_decided_in_this_method": false}, "notes_on_the_results": {"notes": ["The plasma frequency is 0.68 eV along b, 0.16 at 2° from [10−1] and 0.06 at 3° from [101], with a root mean square of 0.40.", "The resistivity times λ is 88.6 × 10⁻¹⁶ Ω m² along b, 1100 at 2° from [10−1] and 9100 at 3° from [101], with a harmonic mean of 244. A product of over 999 isn't given as a value, since it is only rough, and the k-mesh's noise can make it far too low.", "The mean plasma frequency is 0.40 eV for the majority spin and 0.00 eV for the minority spin, which add in squares. In these sums the two spins have 0.36 and 0.00 states per eV and atom. With one relaxation time, the current's spin polarisation is 100%, in favour of the majority spin.", "A plasma frequency under 0.2 eV may be mostly the k-mesh's noise.", "The remaining notes are on the crystal's structure and ground state.", "The magnetic order is undecided, since the lowest states are too close to rank with confidence.", "The ground state's Fermi level lies about 0.1 eV above a gap of about 0.9 eV, with 1 electron between them for every 12 atoms, and about 0.2 eV below a gap of about 0.5 eV, with 1 hole between them for every 12 atoms.", "The crystal comes out as a metal with its U, which suits insulators: a U favours moments, and an order of charges or orbitals that would open a gap can be missed."]}, "run_times": {"this_property": ["r²SCAN+U single point with band energies, 5 runs (12 atoms, 256 k-points, spin-polarised): from 67 s (bands at 65 k-points) to 3.4 min (bands at 320 k-points) on 16 vCPUs, summing to 11 min.", "BoltzTraP2, band interpolation and Boltzmann transport, 3 runs (12 atoms, 2 bands): from 2 s (65 irreducible k-points) to 3 s (408 irreducible k-points) on 4 vCPUs (AMD EPYC), summing to 7 s.", "Together these used 2.8 vCPU-hours."]}}